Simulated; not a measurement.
{"formula": "CrN", "space_group": "Fm-3m", "property": "an error bar on a formation energy", "method": {"name": "BEEF-vdW's ensemble, starting from the crystal as relaxed in r²SCAN", "program": "VASP 6.6.1", "settings": {"compare": "elements"}, "run_in": "BEEF-vdW", "as_run": ["Energies in BEEF-vdW, by VASP. Each spread is one standard deviation over its ensemble of functionals, with the structures and densities held.", "The crystal was relaxed again in BEEF-vdW, from its ground state's magnetic order, and its volume grew by 0.6% and its space group became Pmmn.", "In BEEF-vdW the crystal relaxed again into space group Pmmn. So a difference from a value for the ground state's structure may be partly the structure's."], "by_quantity": ["formation energy: BEEF-vdW, with its ensemble's spread"], "in_general": "The crystal, its elements and competing phases are relaxed in BEEF-vdW, a trained functional with an ensemble of variants (Wellendorff et al., 2012). Of our 124 nonmagnetic compounds, 65% had a measured enthalpy within one spread. BEEF-vdW's formation enthalpies were 0.18 eV per atom too shallow for insulators, 0.12 for carbides, nitrides and borides, and about right for intermetallics. The spread misses errors that all variants share, as in NiO. VASP gives the energies, their parts, forces and stresses, and ASE makes the ensemble's members from the parts. Our own scripts step the structures to their minima, take differences between phases, and work out the members' spread and shares."}, "notes": ["Energies in BEEF-vdW, by VASP. Each spread is one standard deviation over its ensemble of functionals, with the structures and densities held.", "It wasn't set against any competing phase.", "All the ensemble's functionals are GGAs, so its spread leaves out what a U or exact exchange would do to d or f electrons with moments. Our 124 test compounds had no moments."], "values": {"formation_energy_in_BEEF-vdW_in_eV_per_atom": "-0.455 (relaxed again into space group Pmmn)", "spread_of_the_formation_energy_over_BEEF-vdW's_ensemble_in_eV_per_atom": "0.243 (relaxed again into space group Pmmn)"}, "structure": {"cell": {"a": 4.142}, "sites": [["Cr", "4a", 0, 0, 0], ["N", "4b", 0.5, 0.5, 0.5]], "relaxed_in": "r²SCAN", "starting_structure": "a measured one from the Crystallography Open Database"}, "notes_on_the_results": {"notes": ["The crystal was relaxed again in BEEF-vdW, from its ground state's magnetic order, and its volume grew by 0.6% and its space group became Pmmn.", "Formation energy: −0.455 eV per atom, with a spread of 0.243, from antiferromagnetic bcc Cr (space group Im-3m) and N₂ molecules.", "In BEEF-vdW the crystal relaxed again into space group Pmmn. So a difference from a value for the ground state's structure may be partly the structure's."], "on_the_method": {"uncertainty_of_the_calculation": {"formation energy": "0.24 eV per atom"}}}, "run_times": {"this_calculation": ["VASP, BEEF-vdW single point, 2 runs (8 atoms, spin-polarised): 26 s (72 k-points, light settings) and 2.2 min (630 k-points) on 16 vCPUs.", "The learned potential PET-OMat, finite-difference Hessian to precondition DFT's relaxation, 2 runs (8 atoms): 7 to 11 s each on 4 vCPUs (AMD EPYC).", "VASP, BEEF-vdW relaxation, 2 runs (8 atoms, spin-polarised): 5.8 min (280 k-points, 5 steps) and 7.5 min (630 k-points, 3 steps) on 16 vCPUs (AMD EPYC).", "VASP, BEEF-vdW single point with its error ensemble, 3 runs: from 37 s (2 atoms, 4,394 k-points, spin-polarised) to 4.3 min (8 atoms, 630 k-points, spin-polarised) on 16 vCPUs, summing to 7.9 min.", "Together these used 6.4 vCPU-hours."]}}